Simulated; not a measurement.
{"material": "Ba₀.₅Sr₀.₅HfO₃/CaZrO₃ on PbZr₀.₂₅Hf₀.₇₅O₃(001)", "family": "junctions of perovskite oxides", "design": {"substrate": "PbZr0.25Hf0.75O3", "face": "001", "first": "Ba0.5Sr0.5HfO3", "second": "CaZrO3"}, "junction": "Ba₀.₅Sr₀.₅HfO₃/CaZrO₃ on PbZr₀.₂₅Hf₀.₇₅O₃(001)", "structure": "perovskite", "substrate": "PbZr₀.₂₅Hf₀.₇₅O₃", "face": "(001)", "method": {"program": "dft", "version": "0.2.0 for most permittivities and relaxations of superlattices", "settings": "PAW at 520 eV. Each layer is relaxed in r²SCAN as a strained bulk crystal. Its band edges are those of a dielectric-dependent hybrid, which is PBE0 with its share of exact exchange set once to the inverse of the layer's electronic permittivity in r²SCAN. r²SCAN adds the shifts from a finer k-mesh and from spin–orbit coupling. The potentials at the atoms of an r²SCAN superlattice line up the two layers, whose middles are held while the interfaces relax, and the barriers are the mean of its two interfaces'."}, "check_against_measurements": {"summary": "The barrier for holes was compared with five measured junctions (Schafranek et al., 2011; Treske et al., 2015; Baniecki et al., 2017; Kim et al., 2019; Hoffmann et al., 2026), which are too few for a verdict. Two of the five are photoemission values that their authors think 0.3 and 0.4 eV too small, and two more junctions were left out since laboratories disagree. Its mean error was 0.58 eV in a value, more than the measured values' mean size of 0.34 eV, and 0.43 eV in a change between two junctions, which beats predicting no change (0.73 eV) only through one of the five. Two barriers calculated as 1.1 eV were measured as 0.16 and 0.30 eV, and one calculated as −0.54 eV as 0.15 eV. HSE06, which hadn't been chosen beforehand, did better on the same five, with 0.37 eV in a value and 0.16 eV in a change. The barrier for electrons did worse than predicting no change, with a mean error of 1.2 eV on six junctions, whose values were derived from valence offsets and gaps, or from tunnelling fits that their authors call underestimates (Kim et al., 2017 and 2019; Cho et al., 2021). Alloys and the gaps are unchecked.", "properties": {"barrier for holes": {"bar": "missed, with too few cases, an error in a change of 0.43 eV, against a bar of 0.35 and 0.73 for predicting no change, and an error in a value of 0.58 eV, against a bar of 0.17", "least_change_taken_as_resolved": "0.75 eV"}}, "failed": {"barrier for electrons": "an error in a change of 0.83 eV, against a bar of 0.13 and 0.27 for predicting no change"}}, "warnings": "An alloy is one small ordered cell, the interfaces are undoped, and the atoms don't vibrate. Whether a layer could be grown, or would relax its strain, separate or take another structure, is untested. Each bulk layer keeps a centre of inversion, so a ferroelectric is calculated unpolarised. The superlattice's free planes can polarise. In five junctions with a titanate, barring their moves in the plane changed the r²SCAN line-up by up to 0.05 eV. Relaxed in the DFT code's r²SCAN, eleven alloys' lattice constants lay from 0.1% below to 0.8% above the interpolated ones, so an alloy's strains can be out by that much. Two B cations in equal amounts are in rock-salt order, whose gap may be far from a random alloy's. The layers share an AO plane at one interface and a BO₂ plane at the other, and the barriers are the mean of the two. Those planes leave no charge even where the cations' valences differ, so any electron gas is left out.", "definitions": "The barrier for electrons is the second layer's conduction edge less the first's, and that for holes is the first's valence edge less the second's. Of the four methods, the last is the result, and the only one that the check against measurements speaks of. The substrate only sets the lattice in the plane. Strain is positive under tension, against a lattice that in an alloy is interpolated linearly between calculated ones.", "barriers_from_the_first_layer_into_the_second_eV": {"r²SCAN": {"electrons": -0.062, "holes": -0.03}, "HSE06": {"electrons": -0.023, "holes": -0.016}, "dielectric-dependent hybrid": {"electrons": -0.034, "holes": -0.041}, "that hybrid with spin–orbit coupling": {"electrons": 0.014, "holes": -0.039}}, "calculated_alignment": "between straddling and staggered, as one barrier is under 0.1 eV", "layers": [{"material": "Ba₀.₅Sr₀.₅HfO₃", "is_an_ordered_model_of_an_alloy": true, "strains_along_the_cell_vectors_in_the_plane_percent": [-0.38, -0.38], "principal_strains_in_the_plane_percent": [-0.38, -0.38], "strain_along_the_growth_percent": 0.32, "mean_bonds_A": {"Hf–O": 2.08}, "mean_B_O_B_angles_degrees": {"in the plane": 166.6, "across the plane": 164.7}, "electronic_permittivity_r2scan": 4.22, "share_of_exact_exchange": 0.237, "orbitals_of_the_edges_r2scan": {"valence": {"O 2p": 0.997}, "conduction": {"O 2p": 0.016, "Hf 5d": 0.983}}, "gap_eV": {"r²SCAN": 4.413, "HSE06": 5.418, "dielectric-dependent hybrid": 6.053, "that hybrid with spin–orbit coupling": 5.992}, "structure_before_relaxing_A": {"symbols": ["O", "O", "O", "O", "O", "O", "O", "O", "O", "O", "O", "O", "Hf", "Hf", "Hf", "Hf", "Ba", "Sr", "Ba", "Sr"], "cell": [[5.822, 0.0, 0.0], [0.0, 5.822, 0.0], [0.0, 0.0, 8.282723]], "positions": [[1.30995, 1.60105, -0.207085], [4.22095, 1.30995, 0.207085], [1.60105, 4.51205, -0.207085], [4.51205, 4.22095, 0.207085], [0.291077, 0.0, 2.070681], [2.619923, 2.911, 2.070681], [1.30995, 1.60105, 4.348446], [4.22095, 1.30995, 3.934277], [1.60105, 4.51205, 4.348446], [4.51205, 4.22095, 3.934277], [-0.291077, 0.0, 6.212042], [3.202077, 2.911, 6.212042], [0.0, 0.0, 0.0], [2.911, 2.911, 0.0], [0.0, 0.0, 4.141361], [2.911, 2.911, 4.141361], [2.911, 0.0, 2.070681], [0.0, 2.911, 2.070681], [2.911, 0.0, 6.212042], [0.0, 2.911, 6.212042]]}, "structure_after_relaxing_A": {"symbols": ["O", "O", "O", "O", "O", "O", "O", "O", "O", "O", "O", "O", "Hf", "Hf", "Hf", "Hf", "Ba", "Sr", "Ba", "Sr"], "cell": [[5.822, 0.0, 0.0], [0.0, 5.822, 0.0], [0.0, 0.0, 8.290487]], "positions": [[1.317194, 1.593829, 8.019465], [4.261096, 1.350082, 0.000688], [1.560904, 4.471918, 8.2898], [4.504806, 4.228171, 0.271022], [0.155322, 0.231019, 2.072622], [2.67978, 2.756446, 2.072622], [1.317194, 1.593829, 4.416266], [4.261096, 1.350082, 4.144556], [1.560904, 4.471918, 4.145932], [4.504806, 4.228171, 3.874222], [5.666678, -0.231019, 6.217866], [3.14222, 3.065554, 6.217866], [0.0, 0.0, 0.0], [2.911, 2.911, 0.0], [0.0, 0.0, 4.145244], [2.911, 2.911, 4.145244], [2.942363, -0.031683, 2.072622], [0.041237, 2.870136, 2.072622], [2.879637, 0.031683, 6.217866], [-0.041237, 2.951864, 6.217866]]}}, {"material": "CaZrO₃", "is_an_ordered_model_of_an_alloy": false, "strains_along_the_cell_vectors_in_the_plane_percent": [2.66, 2.66], "principal_strains_in_the_plane_percent": [2.66, 2.66], "strain_along_the_growth_percent": -1.48, "mean_bonds_A": {"Zr–O": 2.12}, "mean_B_O_B_angles_degrees": {"in the plane": 148.7, "across the plane": 142.5}, "electronic_permittivity_r2scan": 4.27, "share_of_exact_exchange": 0.234, "orbitals_of_the_edges_r2scan": {"valence": {"O 2p": 0.991, "Zr 4p": 0.008}, "conduction": {"O 2p": 0.025, "Zr 4d": 0.974}}, "gap_eV": {"r²SCAN": 4.32, "HSE06": 5.379, "dielectric-dependent hybrid": 5.977, "that hybrid with spin–orbit coupling": 5.968}, "structure_before_relaxing_A": {"symbols": ["O", "O", "O", "O", "O", "O", "O", "O", "O", "O", "O", "O", "Zr", "Zr", "Zr", "Zr", "Ca", "Ca", "Ca", "Ca"], "cell": [[5.822, 0.0, 0.0], [0.0, 5.822, 0.0], [0.0, 0.0, 7.89454]], "positions": [[1.30995, 1.60105, -0.197364], [4.22095, 1.30995, 0.197364], [1.60105, 4.51205, -0.197364], [4.51205, 4.22095, 0.197364], [0.2911, 0.0, 1.973635], [2.6199, 2.911, 1.973635], [1.30995, 1.60105, 4.144634], [4.22095, 1.30995, 3.749906], [1.60105, 4.51205, 4.144634], [4.51205, 4.22095, 3.749906], [-0.2911, 0.0, 5.920905], [3.2021, 2.911, 5.920905], [0.0, 0.0, 0.0], [2.911, 2.911, 0.0], [0.0, 0.0, 3.94727], [2.911, 2.911, 3.94727], [2.911, 0.0, 1.973635], [0.0, 2.911, 1.973635], [2.911, 0.0, 5.920905], [0.0, 2.911, 5.920905]]}, "structure_after_relaxing_A": {"symbols": ["O", "O", "O", "O", "O", "O", "O", "O", "O", "O", "O", "O", "Zr", "Zr", "Zr", "Zr", "Ca", "Ca", "Ca", "Ca"], "cell": [[5.822, 0.0, 0.0], [0.0, 5.822, 0.0], [0.0, 0.0, 7.901491]], "positions": [[1.189441, 1.723641, 7.465906], [4.100441, 1.187359, 0.435585], [1.721559, 4.634641, 7.465906], [4.632559, 4.098359, 0.435585], [0.627303, 0.237265, 1.975373], [2.283697, 3.148265, 1.975373], [1.189441, 1.723641, 4.38633], [4.100441, 1.187359, 3.51516], [1.721559, 4.634641, 4.38633], [4.632559, 4.098359, 3.51516], [5.194697, -0.237265, 5.926118], [3.538303, 2.673735, 5.926118], [0.0, 0.0, -0.0], [2.911, 2.911, -0.0], [0.0, 0.0, 3.950745], [2.911, 2.911, 3.950745], [2.970942, -0.257867, 1.975373], [-0.059942, 2.653133, 1.975373], [2.851058, 0.257867, 5.926118], [0.059942, 3.168867, 5.926118]]}}], "superlattice": {"thicknesses_A": {"Ba₀.₅Sr₀.₅HfO₃": 22.8, "CaZrO₃": 25.7}, "atoms_held": [1, 3, 6, 8, 11, 14, 17, 20, 23, 26, 29, 31, 34, 36, 39, 42, 45, 48, 51, 53, 56, 59, 63, 66, 70, 73, 76, 79, 82, 85, 89, 92, 95, 98, 102, 105, 108, 111, 115, 118], "structure_before_relaxing_A": {"symbols": ["O", "O", "O", "O", "O", "O", "O", "O", "O", "O", "O", "O", "O", "O", "O", "O", "O", "O", "O", "O", "O", "O", "O", "O", "O", "O", "O", "O", "O", "O", "O", "O", "O", "Hf", "Hf", "Hf", "Hf", "Hf", "Hf", "Hf", "Hf", "Hf", "Hf", "Hf", "Ba", "Ba", "Ba", "Sr", "Sr", "Sr", "Ba", "Ba", "Sr", "Sr", "Sr", "O", "O", "O", "O", "O", "O", "O", "O", "O", "O", "O", "O", "O", "O", "O", "O", "O", "O", "O", "O", "O", "O", "O", "O", "O", "O", "O", "O", "O", "O", "O", "O", "O", "O", "O", "O", "O", "O", "O", "Zr", "Zr", "Zr", "Zr", "Zr", "Zr", "Zr", "Zr", "Zr", "Zr", "Zr", "Zr", "Zr", "Ca", "Ca", "Ca", "Ca", "Ca", "Ca", "Ca", "Ca", "Ca", "Ca", "Ca", "Ca", "Ca"], "cell": [[5.822, 0.0, 0.0], [0.0, 5.822, 0.0], [0.0, 0.0, 48.478685]], "positions": [[1.317194, 1.593829, 48.207663], [1.317194, 1.593829, 8.019465], [1.317194, 1.593829, 16.309952], [4.261096, 1.350082, 8.291175], [4.261096, 1.350082, 16.581662], [1.560904, 4.471918, 48.477998], [1.560904, 4.471918, 8.2898], [1.560904, 4.471918, 16.580287], [4.504806, 4.228171, 8.561509], [4.504806, 4.228171, 16.851996], [0.155322, 0.231019, 2.072622], [0.155322, 0.231019, 10.363109], [0.155322, 0.231019, 18.653596], [2.67978, 2.756446, 2.072622], [2.67978, 2.756446, 10.363109], [2.67978, 2.756446, 18.653596], [1.317194, 1.593829, 4.416266], [1.317194, 1.593829, 12.706753], [1.317194, 1.593829, 20.99724], [4.261096, 1.350082, 4.144556], [4.261096, 1.350082, 12.435043], [4.261096, 1.350082, 20.72553], [1.560904, 4.471918, 4.145932], [1.560904, 4.471918, 12.436419], [1.560904, 4.471918, 20.726906], [4.504806, 4.228171, 3.874222], [4.504806, 4.228171, 12.164709], [4.504806, 4.228171, 20.455196], [5.666678, 5.590981, 6.217866], [5.666678, 5.590981, 14.508353], [3.14222, 3.065554, 6.217866], [3.14222, 3.065554, 14.508353], [3.14222, 3.065554, 22.79884], [0.0, 0.0, -0.0], [0.0, 0.0, 8.290487], [0.0, 0.0, 16.580974], [2.911, 2.911, 8.290487], [2.911, 2.911, 16.580974], [0.0, 0.0, 4.145244], [0.0, 0.0, 12.435731], [0.0, 0.0, 20.726218], [2.911, 2.911, 4.145244], [2.911, 2.911, 12.435731], [2.911, 2.911, 20.726218], [2.942363, 5.790317, 2.072622], [2.942363, 5.790317, 10.363109], [2.942363, 5.790317, 18.653596], [0.041237, 2.870136, 2.072622], [0.041237, 2.870136, 10.363109], [0.041237, 2.870136, 18.653596], [2.879637, 0.031683, 6.217866], [2.879637, 0.031683, 14.508353], [5.780763, 2.951864, 6.217866], [5.780763, 2.951864, 14.508353], [5.780763, 2.951864, 22.79884], [1.189441, 1.723641, 24.338627], [1.189441, 1.723641, 32.240118], [1.189441, 1.723641, 40.141609], [4.100441, 1.187359, 25.209797], [4.100441, 1.187359, 33.111288], [4.100441, 1.187359, 41.012779], [4.100441, 1.187359, 0.435585], [1.721559, 4.634641, 24.338627], [1.721559, 4.634641, 32.240118], [1.721559, 4.634641, 40.141609], [4.632559, 4.098359, 25.209797], [4.632559, 4.098359, 33.111288], [4.632559, 4.098359, 41.012779], [4.632559, 4.098359, 0.435585], [0.627303, 0.237265, 26.749585], [0.627303, 0.237265, 34.651076], [0.627303, 0.237265, 42.552567], [2.283697, 3.148265, 26.749585], [2.283697, 3.148265, 34.651076], [2.283697, 3.148265, 42.552567], [1.189441, 1.723641, 29.160542], [1.189441, 1.723641, 37.062033], [1.189441, 1.723641, 44.963524], [4.100441, 1.187359, 28.289372], [4.100441, 1.187359, 36.190863], [4.100441, 1.187359, 44.092354], [1.721559, 4.634641, 29.160542], [1.721559, 4.634641, 37.062033], [1.721559, 4.634641, 44.963524], [4.632559, 4.098359, 28.289372], [4.632559, 4.098359, 36.190863], [4.632559, 4.098359, 44.092354], [5.194697, 5.584735, 22.798839], [5.194697, 5.584735, 30.70033], [5.194697, 5.584735, 38.601821], [5.194697, 5.584735, 46.503312], [3.538303, 2.673735, 30.70033], [3.538303, 2.673735, 38.601821], [3.538303, 2.673735, 46.503312], [0.0, 0.0, 24.774212], [0.0, 0.0, 32.675703], [0.0, 0.0, 40.577194], [2.911, 2.911, 24.774212], [2.911, 2.911, 32.675703], [2.911, 2.911, 40.577194], [2.911, 2.911, 0.0], [0.0, 0.0, 28.724957], [0.0, 0.0, 36.626448], [0.0, 0.0, 44.527939], [2.911, 2.911, 28.724957], [2.911, 2.911, 36.626448], [2.911, 2.911, 44.527939], [2.970942, 5.564133, 26.749585], [2.970942, 5.564133, 34.651076], [2.970942, 5.564133, 42.552567], [5.762058, 2.653133, 26.749585], [5.762058, 2.653133, 34.651076], [5.762058, 2.653133, 42.552567], [2.851058, 0.257867, 22.798839], [2.851058, 0.257867, 30.70033], [2.851058, 0.257867, 38.601821], [2.851058, 0.257867, 46.503312], [0.059942, 3.168867, 30.70033], [0.059942, 3.168867, 38.601821], [0.059942, 3.168867, 46.503312]]}, "structure_after_relaxing_A": {"symbols": ["O", "O", "O", "O", "O", "O", "O", "O", "O", "O", "O", "O", "O", "O", "O", "O", "O", "O", "O", "O", "O", "O", "O", "O", "O", "O", "O", "O", "O", "O", "O", "O", "O", "Hf", "Hf", "Hf", "Hf", "Hf", "Hf", "Hf", "Hf", "Hf", "Hf", "Hf", "Ba", "Ba", "Ba", "Sr", "Sr", "Sr", "Ba", "Ba", "Sr", "Sr", "Sr", "O", "O", "O", "O", "O", "O", "O", "O", "O", "O", "O", "O", "O", "O", "O", "O", "O", "O", "O", "O", "O", "O", "O", "O", "O", "O", "O", "O", "O", "O", "O", "O", "O", "O", "O", "O", "O", "O", "O", "Zr", "Zr", "Zr", "Zr", "Zr", "Zr", "Zr", "Zr", "Zr", "Zr", "Zr", "Zr", "Zr", "Ca", "Ca", "Ca", "Ca", "Ca", "Ca", "Ca", "Ca", "Ca", "Ca", "Ca", "Ca", "Ca"], "cell": [[5.822, 0.0, 0.0], [0.0, 5.822, 0.0], [0.0, 0.0, 48.478685]], "positions": [[1.255412, 1.661607, 48.117487], [1.317194, 1.593829, 8.019465], [1.322071, 1.575663, 16.318303], [4.261096, 1.350082, 8.291175], [4.279115, 1.36777, 16.665857], [1.689448, 4.602557, 48.137231], [1.560904, 4.471918, 8.2898], [1.546931, 4.455899, 16.499077], [4.504806, 4.228171, 8.561509], [4.483922, 4.233374, 16.845069], [0.249019, 0.13659, 2.069357], [0.155322, 0.231019, 10.363109], [0.248983, 0.126859, 18.660122], [2.570955, 2.852329, 2.072063], [2.67978, 2.756446, 10.363109], [2.579608, 2.86656, 18.667082], [1.344316, 1.539189, 4.418552], [1.317194, 1.593829, 12.706753], [1.371723, 1.579389, 21.036877], [4.295214, 1.377133, 4.052495], [4.261096, 1.350082, 12.435043], [4.286183, 1.350058, 20.494283], [1.506604, 4.410663, 4.254405], [1.560904, 4.471918, 12.436419], [1.67421, 4.561997, 21.058722], [4.456978, 4.247121, 3.887648], [4.504806, 4.228171, 12.164709], [4.598395, 4.175349, 20.413091], [5.634091, 5.614954, 6.220533], [5.666678, 5.590981, 14.508353], [3.161804, 3.028774, 6.217722], [3.14222, 3.065554, 14.508353], [3.375764, 2.724136, 22.746883], [-0.011271, 0.025642, -0.017177], [0.0, 0.0, 8.290487], [0.004161, -0.023252, 16.587879], [2.911, 2.911, 8.290487], [2.891294, 2.913266, 16.586822], [-0.001339, -0.026544, 4.144446], [0.0, 0.0, 12.435731], [0.006507, 0.018701, 20.745954], [2.892243, 2.900304, 4.147976], [2.911, 2.911, 12.435731], [2.957997, 2.937396, 20.735673], [2.932009, 5.760937, 2.08921], [2.942363, 5.790317, 10.363109], [2.943279, 5.778721, 18.666169], [-0.003898, 2.801456, 2.142388], [0.041237, 2.870136, 10.363109], [-0.010464, 2.805165, 18.604206], [2.885252, 0.025577, 6.220604], [2.879637, 0.031683, 14.508353], [5.790376, 2.949971, 6.2197], [5.780763, 2.951864, 14.508353], [5.869485, 3.068097, 22.69054], [1.252297, 1.685839, 24.37591], [1.189441, 1.723641, 32.240118], [1.194013, 1.723365, 40.134772], [4.15148, 1.221381, 25.170331], [4.100441, 1.187359, 33.111288], [4.107984, 1.199463, 41.021213], [4.174432, 1.239083, 0.21766], [1.766135, 4.663625, 24.317853], [1.721559, 4.634641, 32.240118], [1.717749, 4.635184, 40.13491], [4.658819, 4.102108, 25.162477], [4.632559, 4.098359, 33.111288], [4.627895, 4.108145, 41.013235], [4.64411, 4.116399, 0.350444], [0.630634, 0.225404, 26.741762], [0.627303, 0.237265, 34.651076], [0.636386, 0.249236, 42.552866], [2.286031, 3.169438, 26.736779], [2.283697, 3.148265, 34.651076], [2.270351, 3.157808, 42.547959], [1.192253, 1.724456, 29.14677], [1.189441, 1.723641, 37.062033], [1.180768, 1.744898, 44.98128], [4.105498, 1.19536, 28.266441], [4.100441, 1.187359, 36.190863], [4.103588, 1.201644, 44.1095], [1.716705, 4.631379, 29.166529], [1.721559, 4.634641, 37.062033], [1.740115, 4.663342, 44.967466], [4.632321, 4.102432, 28.273109], [4.632559, 4.098359, 36.190863], [4.625089, 4.120886, 44.07475], [5.270185, 5.712798, 22.743127], [5.194568, 5.587943, 30.695234], [5.194697, 5.584735, 38.601821], [5.232598, 5.573502, 46.502375], [3.536538, 2.675084, 30.693509], [3.538303, 2.673735, 38.601821], [3.514052, 2.72719, 46.486688], [0.039031, -0.016914, 24.755728], [0.0, 0.0, 32.675703], [0.003998, 0.004106, 40.577371], [2.918101, 2.913454, 24.765967], [2.911, 2.911, 32.675703], [2.908921, 2.916315, 40.575833], [2.958081, 2.942115, -0.010914], [0.001611, -0.00066, 28.716855], [0.0, 0.0, 36.626448], [0.013045, 0.003793, 44.526688], [2.912339, 2.920117, 28.715584], [2.911, 2.911, 36.626448], [2.901023, 2.927669, 44.519088], [2.983144, 5.585123, 26.710835], [2.970942, 5.564133, 34.651076], [2.98533, 5.573323, 42.562643], [5.763923, 2.641608, 26.736305], [5.762058, 2.653133, 34.651076], [5.750108, 2.658663, 42.554632], [2.879279, 0.268857, 22.730394], [2.848966, 0.25989, 30.697165], [2.851058, 0.257867, 38.601821], [2.882259, 0.278615, 46.520359], [0.064265, 3.169093, 30.694028], [0.059942, 3.168867, 38.601821], [0.049867, 3.157012, 46.556901]]}}, "run_times": ["r²SCAN relaxation of a strained layer in the DFT code, 4 runs (20 atoms): 28 to 62 s each on 16 vCPUs (AMD EPYC).", "r²SCAN bands and permittivity of a strained layer in the DFT code, 2 runs (20 atoms): 50 to 127 s each on 16 vCPUs (AMD EPYC).", "r²SCAN, HSE06, dielectric-dependent hybrid and spin–orbit levels of a strained layer in the DFT code, 2 runs (20 atoms): 179 to 395 s each on 16 vCPUs (AMD EPYC, Intel Xeon).", "r²SCAN relaxation of the superlattice (120 atoms): 295 s on 16 vCPUs (Intel Xeon)."]}